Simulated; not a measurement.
{"formula": "Fe2P", "space_group": "P-62m", "property": "relaxed structure and ground state", "method": {"name": "vdW-DF2", "program": "VASP 6.6.1", "in_general": "The crystal is relaxed with density functional theory in VASP, a plane-wave PAW code, using vdW-DF2, a nonlocal van der Waals functional, with spin. DFT starts from a learned potential's guess (PET-MAD or PET-OMat) where that lies near the starting structure, and from the starting structure too where the guess goes far. A few collinear magnetic orders are tried wherever a moment survives, and the relaxation keeps the starting symmetry unless such an order lowers it. All this is at 0 K, for perfectly ordered crystals, without zero-point energy, spin–orbit coupling or a Hubbard U. VASP gives the energies, forces and stresses, and our own optimiser moves the atoms and the cell, with the stress corrected for the finite cutoff.", "caveats": ["This functional's exchange is a GGA's, which makes a magnetic insulator's gap far too narrow, or closes it. In our test rev-vdW-DF2 gave NiCl₂ 1.0 eV, where HSE06 gave 4.2."]}, "notes": ["This functional's exchange is a GGA's, which makes a magnetic insulator's gap far too narrow, or closes it. In our test rev-vdW-DF2 gave NiCl₂ 1.0 eV, where HSE06 gave 4.2."], "values": {"volume_Å3_per_atom": 11.96, "density_g_per_cm3": 6.6, "formation_energy_eV_per_atom": -0.18, "band_gap_eV": 0.0, "magnetic_order": "ferromagnetic", "net_spin_moment_μB_per_formula_unit": 2.98, "largest_atomic_spin_moment_μB": 2.22}, "structure": {"cell": {"a": 5.944, "c": 3.519}, "sites": [["Fe", "3f", 0.4087, 0, 0], ["Fe", "3g", 0.7411, 0, 0.5], ["P", "1a", 0, 0, 0], ["P", "2d", "1/3", "2/3", 0.5]], "relaxed_in": "vdW-DF2", "starting_structure": "a measured one from the Crystallography Open Database", "before_relaxation": {"space_group": "P-62m", "cell": {"a": 5.868, "c": 3.458}, "sites": [["Fe", "3f", 0.404, 0, 0], ["Fe", "3g", 0.745, 0, 0.5], ["P", "1a", 0, 0, 0], ["P", "2d", "1/3", "2/3", 0.5]]}}, "measured": ["Measured at 295 K: a = 5.868 Å and c = 3.458 Å (Fujii et al., Journal of the Physical Society of Japan, 1979; COD 9012615). The relaxed volume is 4.4% larger. In the measured cell, the relaxed fractional coordinates put every atom within 0.03 Å of its measured place."], "notes_on_the_results": {"notes": ["Relaxed Fe₂P: space group P-62m, 9 atoms in the primitive cell, 11.96 Å³ per atom, 6.60 g/cm³", "Neighbours: Fe1 has 5 P (1 at 2.43 and 4 at 2.52 Å) and 6 Fe (2 at 2.65 and 4 at 2.76 Å). Fe2 has 4 P (2 at 2.24 and 2 at 2.34 Å) and 8 Fe (2 at 2.65, 2 at 2.67 and 4 at 2.76 Å) [FeP₄ tetrahedron, angles 98 to 115°]. P1 has 9 Fe (6 at 2.34 and 3 at 2.43 Å) [PFe₉ tricapped trigonal prism]. P2 has 9 Fe (3 at 2.24 and 6 at 2.52 Å) [PFe₉ tricapped trigonal prism].", "Formation energy: −0.180 eV per atom, from ferromagnetic bcc Fe (space group Im-3m) and black P (space group Cmce; measured enthalpies usually start from red P or else from white P, which lies higher).", "Magnetism: ferromagnetic, with a net moment of 2.98 μB per formula unit (μ₀M = 0.969 T). The moments within atomic spheres, whose radii are about 0.4 of each atom's shortest bond and so grow with it, are Fe1 2.22, Fe2 0.82, P1 −0.04, P2 −0.04 μB.", "This is the lowest state found from 16 collinear starts. On the structure relaxed from parallel spins, rougher runs with fewer k-points give the states these energies in meV per Fe, by the share of pairs that are opposed: parallel, 0; none of Fe1–Fe1 at 3.12 Å and all at 3.52 Å (2.2 μB on only half of the Fe), +40; none of Fe2–Fe2 at 2.67 Å, half of Fe1–Fe2 at 2.76 Å, 2/3 of Fe1–Fe1 at 3.12 Å and none at 3.52 Å (0.9 to 2.1 μB on only 5/6 of the Fe), +47. With each relaxed and with the full k-points, the best other state lies 24 meV per Fe higher. The list leaves out further states, from +55 up.", "Band gap (vdW-DF2): none, so it is a metal. The density of states at the Fermi level, averaged over about 0.1 eV, is 0.84 per eV per atom. Its spin polarisation is 68%, in favour of the minority spin."]}, "run_times": {"this_calculation": ["VASP, vdW-DF2 single point, 17 runs (9 atoms): from 38 s (45 k-points, spin-polarised, light settings) to 51 min (243 k-points, spin-polarised, light settings) on 16 vCPUs, summing to 1.7 h.", "VASP, vdW-DF2 single point, 7 runs (18 atoms, spin-polarised): from 3.4 min (294 k-points) to 84 min (162 k-points, light settings) on 32 vCPUs, summing to 2.8 h.", "The learned potential PET-OMat, finite-difference Hessian to precondition DFT's relaxation, 5 runs: from 10 s to 18 s (both of those: 9 atoms) on 4 vCPUs, summing to 70 s.", "VASP, vdW-DF2 relaxation, 4 runs (9 atoms, spin-polarised): from 6.9 min (225 k-points, 4 steps) to 35 min (200 k-points, 14 steps) on 16 vCPUs (AMD EPYC), summing to 68 min.", "VASP, vdW-DF2 relaxation (18 atoms, 5×5×5 k-mesh, spin-polarised, 8 steps): 21 min on 32 vCPUs (AMD EPYC).", "VASP, vdW-DF2 single point with band energies (9 atoms, 588 k-points, bands at 116 k-points, spin-polarised): 5.8 min on 16 vCPUs (Intel Xeon).", "Together these used 147 vCPU-hours."]}}